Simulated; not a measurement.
{"formula": "HfO2", "space_group": "P2_1/c", "property": "point defect", "of": {"defect": "interstitial Pd"}, "method": {"name": "HSE06 supercell at one k-point, with the atoms relaxed from where r²SCAN left them after a search in PBEsol, and corrected for its size, with r²SCAN's changes of energy in a larger supercell of 144 atoms", "program": "VASP 6.6.1, with our DFT code for the band gap and the permittivities, and pydefect 0.10.1 for the correction", "known_error": "Twelve levels of V to Ni in five semiconductors, none an oxide or halide, lay 0.2 eV too near the valence band on average and up to 0.75; those tests had no larger supercell, no relaxation in the hybrid and no 4d or 5d guest. This method failed a later check on impurities of many sorts, though it would have passed without the cases in Ge. It missed 11 of 52 measured levels, and we allowed at most a fifth. With each missed one put at a band edge, it was off by 17% of the gap on average, and a guess of mid-gap by 24%. That leaves out 54 more, which it hadn't settled or hadn't been run for. Of the 33 in hosts other than Ge it missed 2, and was off by 9%, against that guess's 24%."}, "notes": ["Charges from +4 to −2 were calculated, in a supercell of 72 atoms whose images lie 9.5 Å apart. There, at one mean-value k-point, away from Γ, VASP relaxed 33 defect structures with PBEsol, and then, with r²SCAN, the best at each charge that the defect held. A relaxation stops, often at its first step in the second functional, once it is predicted to gain under 4 meV more in the first or 8 meV in the second, and that gain is counted. One that runs out of steps may have up to 50 meV left. The size correction (after Kumagai and Oba) uses a static permittivity of 15 to 20 by axis.", "Where Pd has a partly filled d or f shell, its levels are less sure, since its starting structures and spins come from semilocal functionals, and a hybrid too can misplace such a shell.", "Each charge's spin was chosen at a k-point that splits degenerate levels, and in PBEsol unless another came close there, so a higher one may be the true one. Only its likeliest places were calculated, so a lower one may have been missed. Only the nearest neighbours are listed, so longer bonds may be left out.", "The remaining notes are on the crystal's structure and ground state.", "The gap in r²SCAN is typically 20 to 30% too narrow, by our tests."], "caution": "Some of these results are doubtful; see the notes after them.", "structure": {"cell": {"a": 5.115, "b": 5.181, "c": 5.296, "beta": 99.48}, "sites": [["Hf", "4e", 0.2238, 0.0419, 0.2918], ["O", "4e", 0.0519, 0.7424, 0.5216], ["O", "4e", 0.4302, 0.1667, 0.6556]], "relaxed_in": "r²SCAN", "starting_structure": "a measured one from the Crystallography Open Database"}, "values": {"host_band_gap_eV": 5.72, "stable_charges": [2, 1, 0, -2], "transition_levels": [{"charges": "+2/+1", "above_valence_band_eV": 2.92, "below_conduction_band_eV": 2.8}, {"charges": "+1/0", "above_valence_band_eV": 3.15, "below_conduction_band_eV": 2.56}, {"charges": "0/-2", "above_valence_band_eV": 4.99, "below_conduction_band_eV": 0.72}], "capture_of_a_carrier": {"charge_before": 1, "captures": "hole", "zero_phonon_line_eV": 2.92, "relaxation_energy_eV": 1.42, "mean_phonon_energy_meV": 57, "huang_rhys_factor": 24.8, "classical_barrier_to_nonradiative_capture_eV": 0.4, "emission_peak_if_radiative_eV": 1.5, "emission_width_at_300_K_eV": 0.75}}, "ground_state": {"method": "r²SCAN", "program": "our DFT code", "energy_above_hull_meV_per_atom": 0, "magnetic_order": "none"}, "notes_on_the_results": {"notes": ["VASP then relaxed the perfect cell and seven of the defect's structures in HSE06, on the same lattice. The perfect cell's atoms moved by up to 0.01 Å, which gained 0.02 eV, and the defect's structures were given the same moves beforehand. The valence-band top is the perfect cell's highest level, moved by r²SCAN's step from its k-point to the true top. The gap of 5.72 eV is HSE06's by our DFT code on r²SCAN's structure, plus the 0.03 eV by which relaxing widened it at the cell's k-point. These values leave out spin–orbit coupling, which hardly changes the ground state's gap.", "With r²SCAN, VASP also relaxed the states that are stable or nearly so in a larger supercell, of 144 atoms whose images lie 12.4 Å apart, and corrected them likewise. That changed their energies by −0.09 eV at +4, −0.07 eV at +3, 0.00 eV at +2, +0.01 eV at +1, 0.00 eV at 0, +0.04 eV at −1 and +0.07 eV at −2. HSE06 wasn't run in that cell, and its energies at those charges are given the same changes.", "As the Fermi level rises through the gap, the defect's charge goes from +2 to +1, then 0, then −2. (+2/+1) lies 2.92 eV above the valence-band top and 2.80 eV below the conduction-band bottom. (+1/0) lies 3.15 eV above the valence-band top and 2.56 eV below the conduction-band bottom. (0/−2) lies 4.99 eV above the valence-band top and 0.72 eV below the conduction-band bottom. It takes more than one electron at once (negative U), and there the charge −1 lies 0.24 eV higher.", "Counting from the valence-band top, the study from r²SCAN's energies, in HSE06's gap of 5.69 eV on r²SCAN's structure, has (+3/+2) at 0.36 eV; (+2/+1) at 2.93 eV; (+1/0) at 3.04 eV; (0/−2) at 4.83 eV.", "At a charge of +2, it has 4 O at 1.98 Å. At a charge of +1, with one unpaired electron and 64% of the atoms' spin on one Pd, it has 4 O at 2.09 to 2.15 Å and 2 Hf at 2.53 Å. At a charge of 0, it has 4 O at 2.07 to 2.52 Å. At a charge of −2, it has 3 O at 2.13 to 2.50 Å and 1 Hf at 2.51 Å, and one O atom has moved 1.0 Å away from it.", "At a charge of +4 it can rearrange, but the best such structure that was found misses being stable by 0.01 eV where it comes nearest: it has 6 O at 1.93 to 2.05 Å.", "The defect's own relaxation in HSE06 gained 0.04 eV at +4, 0.08 eV at +3, 0.02 eV at +2, 0.01 eV at +1, 0.01 eV at 0, 0.01 eV at −1 and 0.01 eV at −2.", "At a charge of +1 the defect can capture a hole from the valence-band top, which frees 2.92 eV. The atoms then move, by 3.1 amu^½ Å in mass-weighted distance, and give 1.42 eV to phonons, so the emission peaks at 1.50 eV. Of that relaxation, 0.34 eV is the correction for the cell's size, mostly for the ions' polarisation beyond it. The motion and its forces are only those within the cell. By the forces that set off that motion, the phonons' mean energy is 57 meV, and so the Huang–Rhys factor is 25. That makes the band 0.67 eV wide at half its height in the cold, and 0.75 eV at 300 K. The two states' parabolas cross 0.40 eV up, which is the classical barrier to capture without light. Any error in HSE06's gap passes into these energies. Stiff modes rule the phonons' mean energy, so the Huang–Rhys factor is a lower bound. This isn't the light of a transition within Pd's own d or f shells, which wasn't calculated. In our one test, HSE06 put the emission of C in GaN 0.6 eV too low.", "The charge +1 is stable by only 0.11 eV, which is within this method's error, so it may not be stable at all. HSE06 often makes so wide a gap too narrow, by a few tenths of an eV or, in the widest, by over 2 eV, so levels may lie further from one edge or both than is given, and one just inside the true gap may be missed.", "The functionals r²SCAN, HSE06 and DD-RSH-CAM agree that this defect can turn positive (a donor level) or negative (an acceptor level), but not on its charges: in r²SCAN it is stable at a charge of +3, +2, +1, 0 and −2; in HSE06 at +2, +1, 0 and −2; in DD-RSH-CAM at +4, +3, +2, +1, 0 and −2. A level counts here however deep it is, and needn't dope the crystal. Of the levels that can be compared, (+1/0) differs most: r²SCAN, HSE06 and DD-RSH-CAM put it 53%, 55% and 59% of the way up their gaps, and differ by 6% of the gap. These results aren't independent: each hybrid starts from r²SCAN's structures and spins and tries no other charge, and r²SCAN takes HSE06's band edges.", "Across a series of dopants between the atoms in this crystal, r²SCAN, HSE06 and DD-RSH-CAM agree on the trend of the levels that all three give as values. Among 7 dopants, 33 pairs of those levels have the same charges and lie at least 5% of the gap apart in some functional, and all three put 33 of these pairs in the same order. That leaves out any level that one of them doesn't settle, on which they may agree less. On whether a dopant can turn positive, negative, both or neither anywhere in the gap, they agree for 6 of the 6 whose stable charges all three give."]}, "run_times": {"this_property": ["Our DFT code, r²SCAN single point (12 atoms, 72 k-points): 15 s on 4 vCPUs (Intel Xeon).", "Our DFT code, HSE06 single point with band energies (12 atoms, 40 k-points, bands at 5 k-points): 63 s on 16 vCPUs (Intel Xeon).", "Our DFT code, r²SCAN single point with band energies (12 atoms, 126 k-points, bands at 4 k-points): 15 s on 4 vCPUs (Intel Xeon).", "Our DFT code, r²SCAN DFPT Γ-point phonons, permittivity and Born charges with their ground state (12 atoms, 72 k-points, further k-points of its own for the field's response): 29 s on 16 vCPUs (Intel Xeon).", "pydefect, finite-size charge corrections, 47 runs: 1 to 4 s each on 4 vCPUs, summing to 1.8 min.", "Its runs, timed or not, include those on the perfect crystal, and the semilocal search for the defect's structures."]}}